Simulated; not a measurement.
{"formula": "Zr2I3Cl3", "space_group": "P-62m", "property": "relaxed structure and formation energy", "method": {"name": "r²SCAN+rVV10", "program": "dft", "known_error": "On crystals of molecules or chains in our tests, it missed measured formation enthalpies by 0.07 eV per atom and volumes by 3% on average. Its competing phases and elements may have used any of our builds. Put on one zero, their energies agreed within 0.13 meV per atom in nine of ten, but about one magnetic run in fifty ended in another state."}, "notes": ["A learned potential took the relaxation's first steps, and DFT finished it. No distortion of lower symmetry was looked for, except any that an order of spins or orbitals brings, so the crystal may be unstable against one.", "The values with spin–orbit coupling rest on a further run, with no atom moved. All the others leave it out.", "The hull is built from a list of measured and predicted phases of these elements, in the same method. Most of those were relaxed by a learned potential and then loosely by DFT, which in a few left the potential's cell as it was.", "In our tests the cohesive energies of 22 transition metals missed by 0.4 eV per atom on average, and a compound carries its elements' errors in proportion.", "The formation energy is relative to ω-Zr (lower in r²SCAN+rVV10 than its usual form), solid I₂ and Cl₂ molecules."], "caution": "Some of these results are doubtful; see the notes after them.", "values": {"formation_energy_eV_per_atom": -1.592, "energy_above_hull_meV_per_atom": 22, "cohesive_energy_eV_per_atom": 4.12, "band_gap_eV": 0.33, "gap_is_direct": false, "least_direct_gap_eV": 0.37, "density_g_per_cm3": 3.98, "volume_Å3_per_atom": 34.9, "magnetic_order": "none", "formation_energy_with_spin_orbit_eV_per_atom": -1.583, "band_gap_with_spin_orbit_eV": 0.31, "least_direct_gap_with_spin_orbit_eV": 0.35, "dimensions_of_bonding": 1, "is_polar": false, "nearest_neighbours_Å": {"Zr–Cl": 2.58, "Zr–I": 2.88}, "neighbours": {"Zr": "3 Cl at 2.58 Å, 3 I at 2.88 Å and 2 Zr at 3.07 and 3.20 Å [ZrCl₃I₃ octahedron, angles 85 to 94°]", "I": "2 Zr at 2.88 Å (64° apart)", "Cl": "2 Zr at 2.58 Å (77° apart)"}, "lowest_mixture_of_other_formulas": [{"formula": "ZrI3", "space_group": "Pmmn", "share_of_atoms": 0.5, "formation_energy_eV_per_atom": -1.113, "structure_is_from": "the Materials Project"}, {"formula": "ZrCl4", "space_group": "P2/c", "share_of_atoms": 0.312, "formation_energy_eV_per_atom": -2.161, "structure_is_from": "the Materials Project"}, {"formula": "ZrCl2", "space_group": "R3m", "share_of_atoms": 0.188, "formation_energy_eV_per_atom": -2.04, "structure_is_from": "the Materials Project"}], "energy_above_that_mixture_meV_per_atom": 22}, "structure": {"cell": {"a": 7.169, "c": 6.272}, "sites": [["Zr", "2e", 0, 0, 0.2445], ["I", "3f", 0.3398, 0, 0], ["Cl", "3g", 0.7186, 0, 0.5]], "relaxed_in": "r²SCAN+rVV10", "before_relaxation": {"source": "a calculated one from the Open Quantum Materials Database", "space_group": "P-62m", "cell": {"a": 7.324, "c": 6.3}, "sites": [["Zr", "2e", 0, 0, 0.2521], ["I", "3f", 0.3326, 0, 0], ["Cl", "3g", 0.7192, 0, 0.5]]}}, "notes_on_the_results": {"notes": ["With a gap as narrow as this crystal's, r²SCAN+rVV10 can put the wrong valley lowest, as it does in Ge.", "Through its 3 I and 3 Cl, Zr shares faces with 2 Zr.", "The strongest bonds, judged by their lengths, form chains, and the shortest contact between those is I–I at 4.10 Å.", "Another structure of this formula, one from OQMD in space group Amm2, is level with the crystal, and its volume is about 3% smaller.", "No lower state came from starting with parallel or opposed spins.", "The band gap is indirect, from a point near k = (0.29, 0, 0.5) to M. The least direct gap lies at L. Here k is in the reciprocal axes of the conventional cell.", "Spin–orbit coupling changes the gap by at most a third, and on average narrows the direct gaps by under a third of the least one, so the bands are taken not to be inverted by it.", "In r²SCAN+rVV10, a gap as narrow as this crystal's is often half the real one, or less."]}, "run_times": {"relaxation_and_ground_state": ["The learned potential PET-MAD, first guess at the structure, which DFT may not use (8 atoms): 8 s on 4 vCPUs (Intel Xeon).", "r²SCAN+rVV10 single point, 10 runs: from 9 s (8 atoms, 80 k-points, light settings) to 35 s (8 atoms, 36 k-points, spin-polarised) on 4 vCPUs (Intel Xeon), summing to 3.2 min.", "r²SCAN+rVV10 single point, 2 runs (16 atoms, spin-polarised, light settings): 6 s (40 k-points) and 11 s (48 k-points) on 16 vCPUs.", "r²SCAN+rVV10 relaxation (8 atoms, 80 k-points, 9 steps): 45 s on 4 vCPUs (Intel Xeon).", "r²SCAN+rVV10 relaxation (8 atoms, 392 k-points, 8 steps): 27 s on 16 vCPUs (Intel Xeon).", "r²SCAN+rVV10 single point with band energies (8 atoms, 5×5×5 k-mesh, bands at 70 k-points): 12 s on 16 vCPUs (Intel Xeon).", "r²SCAN+rVV10 single point with band energies, 2 runs (8 atoms, 5×5×5 k-mesh): 18 s (bands at 9 k-points) and 27 s (bands at 28 k-points) on 4 vCPUs (Intel Xeon).", "r²SCAN+rVV10+SOC single point with band energies, 2 runs (8 atoms, 4×4×4 k-mesh): 11 s (bands at 9 k-points) and 28 s (with a search for the band edges over many further k-points) on 16 vCPUs (Intel Xeon).", "Together these used 45 vCPU-minutes."]}}